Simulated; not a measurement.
{"material": "amorphous Al₄₇Si₃₃Hf₂₀ oxide", "nominal_atomic_percent": {"Al": 17.0, "Hf": 7.23, "O": 63.83, "Si": 11.93}, "how_its_cells_were_made": "The learned potential PET-MAD-S 1.6 cooled 6 melts of about 100 atoms (starting temperature 3600 to 4400 K) at 80 to 97 K/ps, with its pressure corrected to DFT's, to 45% of their starting temperature, and then to 300 K in a few ps. VASP, in r²SCAN+rVV10 without spin, then relaxed each glass's atoms and volume at 0 K. Springs kept the hot anions from pairing. So fast a quench leaves more disorder than a real glass has, and the composition may really crystallise or unmix.", "cells": 6, "density": {"method": "The volume that VASP's r²SCAN+rVV10 gave after the learned potential's quench.", "known_error": "It was 4% from the measured density (root mean square) in 45 oxide glasses and dense films.", "g_per_cm3": 4.29}, "thermal_conductivity": {"method": "Calculated by the harmonic theory of Allen and Feldman, in r²SCAN+rVV10 without spin, by our plane-wave PAW DFT code. That relaxed each cell's atoms again at its volume, to 0.003 eV/Å, and found its force constants by perturbation theory, at 500 eV and Γ. They were interpolated to 4×4×4 wavevectors, with the long-ranged forces of the Born charges. A mode's diffusivity sums its couplings to the others by the heat flux, and we gave that sum's delta function a Gaussian's standard deviation of 1.4 to 1.5 meV, which is four spacings of the lower half of the modes. The modes have Bose–Einstein statistics, and the structure is frozen at every temperature. Anharmonicity, the long free paths of sound waves, any electrons' heat and a film's interfaces are left out.", "known_error": "It usually reads low, and it failed its check on films. For about 55 bulk oxide glasses at room temperature, it gave a median 0.8 of the measured value, and 0.65 to 1.1 for eight in ten. About a quarter of those were measured as diffusivities, which we multiplied by our own heat capacities. For 19 oxide and nitride films the median was 0.8 too, but that range was 0.5 to 1.6, and it predicted the changes between one laboratory's films no better than assuming none. In–Zn and In–Ga–Zn oxides read 0.45 to 0.75, and no oxide of Hf or Zr could be checked. Other temperatures are nearly unchecked, and the cold values can be much lower still, as Si₃N₄'s was at 100 K.", "numerical_tests": "In tests on three to fourteen oxide cells each, other k-points, a higher cutoff or HSE06 moved the value at 300 K by under 2%. Twice the atoms moved Al₂O₃'s by 2%, and SiO₂'s by −1 ± 8%. VASP's force constants, with our own sum, agreed within 3% in two cells.", "at_300_k_w_per_m_k": 0.878, "its_standard_error_over_the_cells": 0.02, "by_cell_at_300_k_w_per_m_k": {"1": 0.839, "2": 0.898, "3": 0.814, "4": 0.908, "5": 0.855, "6": 0.955}, "thermal_diffusivity_at_300_k_mm2_per_s": 0.393, "by_temperature_w_per_m_k": {"100 K": 0.375, "150 K": 0.558, "200 K": 0.697, "250 K": 0.801, "300 K": 0.878, "400 K": 0.981, "500 K": 1.04, "600 K": 1.08}}, "minimum_thermal_conductivity": {"method": "Cahill and Pohl's formula, for comparison, with the speeds of sound from Voigt's averages of VASP's r²SCAN+rVV10 elastic constants. For those a learned potential proposed how the ions follow a strain.", "known_error": "For about 75 oxides and nitrides, the value at 300 K was a median 1.0 times the measured one, and 0.7 to 1.6 for eight in ten. Such cells' Young's moduli average about a fifth under the measured ones, so the speeds are probably a tenth low.", "longitudinal_and_transverse_speeds_km_per_s": [5.68, 3.2], "at_300_k_w_per_m_k": 1.1, "at_high_temperature_w_per_m_k": 1.3}, "thermodynamics": {"method": "Our harmonic sums over the same r²SCAN+rVV10 modes of our DFT code, at constant volume.", "known_error": "They weren't checked against measurements. They leave out anharmonicity, expansion, the glass transition and the configurational entropy.", "heat_capacity_j_per_g_k": {"100 K": 0.179, "150 K": 0.289, "200 K": 0.382, "250 K": 0.459, "300 K": 0.521, "400 K": 0.609, "500 K": 0.664, "600 K": 0.7}, "vibrational_entropy_at_300_k_j_per_k_and_mole_of_atoms": 15.0, "zero_point_energy_mev_per_atom": 90.7}, "vibrations": {"method": "Our sums over the same harmonic r²SCAN+rVV10 modes and Allen–Feldman diffusivities of our DFT code, with the cells pooled. A participation ratio is 1 where all atoms share a mode's energy equally.", "known_error": "They weren't checked against measurements. In four cells of various glasses, VASP's wavenumbers agreed within about 5 cm⁻¹ (root mean square). So small a cell describes the lowest band poorly, and overstates a localised mode's participation ratio.", "columns": ["per cent of the modes", "their mean diffusivity in mm²/s", "per cent of the conductivity at 300 K", "their mean participation ratio at Γ", "per cent of the infrared intensity at Γ, by the Born charges of every cell"], "by_wavenumber_per_cm": {"0 to 100": [5.5, 0.646, 13.7, 0.17, 0.5], "100 to 200": [12.5, 0.471, 22.1, 0.36, 2.0], "200 to 300": [13.9, 0.435, 21.0, 0.45, 4.2], "300 to 400": [13.4, 0.399, 16.7, 0.45, 8.1], "400 to 500": [11.8, 0.326, 10.4, 0.41, 12.5], "500 to 600": [10.3, 0.307, 7.2, 0.37, 11.7], "600 to 700": [8.6, 0.266, 4.3, 0.3, 12.4], "700 to 800": [6.8, 0.211, 2.1, 0.22, 12.0], "800 to 900": [5.5, 0.169, 1.1, 0.14, 10.8], "900 to 1000": [5.2, 0.148, 0.7, 0.12, 10.0], "1000 to 1100": [4.4, 0.181, 0.5, 0.1, 10.3], "1100 to 1200": [2.0, 0.171, 0.2, 0.06, 4.9], "1200 to 1300": [0.2, 0.104, 0.0, 0.02, 0.6]}}, "dielectric_response": {"method": "Perturbation theory in r²SCAN+rVV10 by our DFT code, on a shifted 2×2×2 mesh, with the ions' part from the harmonic modes at Γ. One soft mode can dominate that part in a cell, so these are medians over every cell.", "known_error": "These weren't themselves checked against measurements. In 356 oxide cells both constants were a median 2% above those of a method in VASP, whose static constant erred by about 25% against measured oxides. That one was 1.6 to 1.8 times too high for five of nine films with much La or Zr, and only 0.4 to 0.6 of the four highest measured constants, those of Nb₂O₅, SrTa₂O₆, LaLuO₃ and a bismuth borate.", "electronic_dielectric_constant": 2.92, "static_dielectric_constant": 8.54, "mean_born_charges_e": {"Al": 2.85, "Hf": 4.4, "O": -1.87, "Si": 3.32}}, "run_times": ["r²SCAN+rVV10 relaxation, perturbation theory with a field and Allen–Feldman sums in our DFT code, 6 runs (97 to 102 atoms): 415 to 506 s each on 16 vCPUs (AMD EPYC)."]}